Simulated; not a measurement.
{"formula": "La6AlGe2", "space_group": "Immm", "property": "electric field gradients and quadrupole couplings", "method": {"name": "r²SCAN", "program": "dft", "known_error": "In our tests on 74 crystals, none a known magnet or with a U, 83 quadrupole couplings lay typically 10% from the measured ones, but small ones can be far off, and in four salts with nearly degenerate d orbitals Fe's Mössbauer splittings were mostly 1.6 to 3 times too large."}, "notes": ["The gradients are for atoms at rest. Vzz is the tensor's principal value of largest size. A coupling is the size of eQVzz/h, for the isotope's tabulated quadrupole moment Q (Stone, IAEA, INDC(NDS)-0833, 2021). A site's number counts its element's sites in the structure's order.", "The gradients are those of the magnetic state, whose order, uneven filling of the orbitals or slight distortion can give a site a gradient or an asymmetry that the structure's symmetry forbids. Where it makes a site's atoms differ, the largest is given. An NQR line leaves out the hyperfine field of that order, which would split it."], "caution": "Some of these results are doubtful; see the notes after them.", "values": {"sites": {"La1": {"Vzz_1e21_V_per_m2": 15.6, "asymmetry": 0.71, "isotope": "139La", "quadrupole_coupling_size_MHz": 77.8, "highest_NQR_line_MHz": 15.8}, "La2": {"Vzz_1e21_V_per_m2": -7.25, "asymmetry": 0.69, "isotope": "139La", "quadrupole_coupling_size_MHz": 36.1, "highest_NQR_line_MHz": 7.34}, "La3": {"Vzz_1e21_V_per_m2": -12.1, "asymmetry": 0.44, "isotope": "139La", "quadrupole_coupling_size_MHz": 60.1, "highest_NQR_line_MHz": 12.6}, "Al1": {"Vzz_1e21_V_per_m2": -0.46, "asymmetry": 0.62, "Vzz_axis": "along b", "isotope": "27Al", "quadrupole_coupling_size_MHz": 1.63, "highest_NQR_line_MHz": 0.46}, "Al2": {"Vzz_1e21_V_per_m2": -1.71, "asymmetry": 0.85, "Vzz_axis": "along c", "isotope": "27Al", "quadrupole_coupling_size_MHz": 6.08, "highest_NQR_line_MHz": 1.65}, "Ge1": {"Vzz_1e21_V_per_m2": 12.6, "asymmetry": 0.08, "isotope": "73Ge", "quadrupole_coupling_size_MHz": 59.6, "highest_NQR_line_MHz": 9.92}, "Ge2": {"Vzz_1e21_V_per_m2": 6.44, "asymmetry": 0.97, "isotope": "73Ge", "quadrupole_coupling_size_MHz": 30.5, "highest_NQR_line_MHz": 4.68}}}, "structure": {"cell": {"a": 10.027, "b": 10.543, "c": 10.639}, "sites": [["La", "8l", 0, 0.1974, 0.2532], ["La", "8m", 0.2902, 0, 0.3284], ["La", "8n", 0.2688, 0.1767, 0], ["Al", "2a", 0, 0, 0], ["Al", "2c", 0.5, 0.5, 0], ["Ge", "4g", 0, 0.3587, 0], ["Ge", "4j", 0.5, 0, 0.117]], "relaxed_in": "r²SCAN", "starting_structure": "a calculated one from the Alexandria database"}, "ground_state": {"method": "r²SCAN", "program": "dft", "energy_above_hull_meV_per_atom": 59, "magnetic_order": "ferromagnetic", "kind_of_order_is_decided_in_this_method": false}, "notes_on_the_results": {"notes": ["By Löwdin's projections, Al1's p orbital along the axis of Vzz holds 0.74 electrons, and the two across it 0.78 each on average; Al2's p orbital along the axis of Vzz holds 0.86 electrons, and the two across it 0.82 each on average. These counts move charge from anions to cations, so they compare only between sites with like neighbours, and to about 0.03 electron. In our tests an imbalance of under 0.2 electron followed the gradient poorly.", "At La1, La2, La3, Ge1 and Ge2, a coarser mesh of k-points may change the gradient by up to a quarter, or by 0.04 × 10²¹ V/m² where it is small.", "Where the asymmetry is near 1, Vzz's sign and axis say little.", "The remaining notes are on the crystal's structure and ground state.", "The magnetic order is undecided, since the lowest states are too close to rank with confidence. DFT often gives a metal weak moments that the real one lacks, so this one's may not be real."]}, "run_times": {"this_property": ["r²SCAN single point with electric field gradients, 2 runs (18 atoms, spin-polarised): 50 s (192 k-points) and 1.9 min (7×7×7 k-mesh) on 16 vCPUs (AMD EPYC).", "r²SCAN single point (18 atoms, 192 k-points, spin-polarised): 2.4 min on 16 vCPUs (Intel Xeon).", "Together these used 82 vCPU-minutes."]}}